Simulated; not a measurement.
{"formula": "C9H9Br2CuN2", "space_group": "C2/m", "property": "Seebeck coefficient against doping and temperature", "of": {"carriers": "electrons"}, "method": {"name": "Boltzmann equation at a constant relaxation time, on HSE06's bands with spin–orbit coupling, as our own script fitted them to its levels and r²SCAN's", "program": "The DFT code and BoltzTraP2 26.3.1", "known_error": "In our tests on 16 doped crystals with gaps under 1 eV in r²SCAN, it missed 66 measured coefficients by 20 μV/K in the median, and nine in ten by under 70. Our checks add no k-points between the lines that a note describes, so a value can occasionally be off by several times what they show, above all where many bands cross near an edge, as in a supercell."}, "notes": ["Each mass is that of one parabolic band with as many electrons and the same conductivity or Seebeck coefficient. Those are of the electrons alone, and count the undoped crystal's own among them.", "While one sign of carrier conducts, the coefficient depends on how the relaxation time changes with energy, and not on its length. The second set of values has scattering in proportion to the density of states, which in doped crystals missed measurements by more, nearly always falling short, and sometimes had the wrong sign.", "The highest power factor is sought among the dopings of 10¹⁷ to 10²¹ per cm³ that give the coefficient the carriers' own sign, and leave the Fermi level within 0.5 eV of the gap.", "Doping only moves the Fermi level in the static crystal's bands, which is crude at 10²¹ per cm³. Phonon drag and polarons are left out, and whether the crystal can be so doped or so heated isn't calculated.", "The remaining notes are on the crystal's structure and ground state.", "r²SCAN binds monovalent Cu in halides too weakly against divalent Cu and the metal, by 0.3 to 0.5 eV for each Cu atom in our tests against measurement. So it makes the real CuCl, CuBr and CuI unstable, and halides with less Cu too stable.", "r²SCAN+rVV10 puts Cu's and Ag's filled d levels too high, so such a compound's gap is typically 0.6 to 1.1 eV too narrow, and can close."], "caution": "Some of these results are doubtful; see the notes after them.", "structure": {"cell": {"a": 15.306, "b": 6.165, "c": 10.927, "beta": 97.45}, "sites": [["N", "4i", 0.1091, 0, 0.5449], ["N", "4i", 0.2101, 0, 0.775], ["H", "4i", 0.0015, 0, 0.6405], ["H", "4i", 0.0926, 0, 0.8491], ["H", "4i", 0.1973, 0, 0.3585], ["H", "4i", 0.2167, 0, 0.9664], ["H", "4i", 0.3612, 0, 0.3711], ["H", "4i", 0.386, 0, 0.7662], ["H", "4i", 0.4531, 0, 0.5765], ["H", "8j", 0.1965, 0.3558, 0.0934], ["Cu", "4g", 0, 0.288, 0], ["C", "4i", 0.0729, 0, 0.6476], ["C", "4i", 0.1228, 0, 0.7649], ["C", "4i", 0.1984, 0, 0.5546], ["C", "4i", 0.2394, 0, 0.4465], ["C", "4i", 0.2523, 0, 0.671], ["C", "4i", 0.2618, 0, 0.8973], ["C", "4i", 0.3297, 0, 0.4547], ["C", "4i", 0.3443, 0, 0.6783], ["C", "4i", 0.3818, 0, 0.5704], ["Br", "4i", 0.0921, 0, 0.121], ["Br", "4i", 0.4252, 0, 0.1441]], "relaxed_in": "r²SCAN+rVV10", "starting_structure": "a measured one from the Crystallography Open Database"}, "values": {"net_doping_per_cm3": [1e+18, 1e+19, 1e+20, 1e+21], "seebeck_coefficient_microvolt_per_K": {"300 K": [-705, -507, -308, -114], "600 K": [-752, -554, -355, -153], "900 K": [-593, -569, -374, -170]}, "seebeck_coefficient_with_scattering_by_density_of_states_microvolt_per_K": {"300 K": [-732, -533, -337, -162], "600 K": [-805, -607, -408, -207], "900 K": [-732, -623, -426, -220]}, "seebeck_coefficient_by_axis_microvolt_per_K": {"best conducting": {"300 K": [-734, -535, -337, -141], "600 K": [-775, -577, -378, -172], "900 K": [-634, -587, -392, -185]}, "second": {"300 K": [-664, -466, -265, -47], "600 K": [-686, -488, -287, -67], "900 K": [-421, -490, -298, -79]}, "third": {"300 K": [-664, -466, -266, -55], "600 K": [-692, -494, -294, -79], "900 K": [-491, -500, -306, -90]}}, "conductivity_over_relaxation_time_1e18_per_ohm_m_s": {"300 K": [0.0035, 0.035, 0.34, 3.0], "600 K": [0.003, 0.03, 0.3, 2.8], "900 K": [0.0049, 0.029, 0.28, 2.7]}, "conductivity_over_relaxation_time_by_axis_1e18_per_ohm_m_s": {"best conducting": {"300 K": [0.0061, 0.061, 0.61, 6.3], "600 K": [0.0066, 0.066, 0.66, 6.8], "900 K": [0.012, 0.069, 0.68, 7.0]}, "second": {"300 K": [0.0032, 0.031, 0.3, 1.9], "600 K": [0.0018, 0.018, 0.17, 1.2], "900 K": [0.0022, 0.012, 0.12, 0.82]}, "third": {"300 K": [0.0011, 0.011, 0.11, 0.7], "600 K": [0.00066, 0.0065, 0.064, 0.46], "900 K": [0.00083, 0.0046, 0.044, 0.33]}}, "undoped_seebeck_coefficient_microvolt_per_K": {"600 K": -633, "900 K": -448}, "undoped_seebeck_coefficient_with_scattering_by_density_of_states_microvolt_per_K": {"600 K": -950, "900 K": -692}, "undoped_seebeck_coefficient_by_axis_microvolt_per_K": {"best conducting": {"600 K": -752, "900 K": -513}, "second": {"600 K": -348, "900 K": -198}, "third": {"600 K": -429, "900 K": -319}}, "undoped_conductivity_over_relaxation_time_1e18_per_ohm_m_s": {"600 K": 5.5e-05, "900 K": 0.0034}, "undoped_conductivity_over_relaxation_time_by_axis_1e18_per_ohm_m_s": {"best conducting": {"600 K": 0.00011, "900 K": 0.0079}, "second": {"600 K": 3.8e-05, "900 K": 0.0017}, "third": {"600 K": 1.4e-05, "900 K": 0.0006}}, "undoped_carriers_of_each_sign_per_cm3": {"600 K": 1.5e+16, "900 K": 9.7e+17}, "fermi_level_above_the_conduction_band_bottom_eV": {"300 K": [-0.17, -0.1, -0.04, 0.04], "600 K": [-0.36, -0.25, -0.12, 0.02], "900 K": [-0.54, -0.39, -0.21, 0.0]}, "conductivity_mass_in_electron_masses": {"300 K": [8.1, 8.1, 8.2, 9.5], "600 K": [9.4, 9.4, 9.5, 10], "900 K": [10, 10, 10, 10]}, "seebeck_mass_in_electron_masses": {"300 K": [5.1, 5.1, 5.0, 4.2], "600 K": [3.7, 3.7, 3.6, 3.1], "900 K": [2.9, 2.9, 2.8, 2.5]}, "highest_power_factor_over_relaxation_time_1e10_W_per_m_K2_s": {"300 K": 4.7, "600 K": 6.8, "900 K": 8.0}, "doping_at_that_power_factor_per_cm3": {"300 K": 4e+20, "600 K": 7e+20, "900 K": 8e+20}, "seebeck_coefficient_at_that_power_factor_microvolt_per_K": {"300 K": -183, "600 K": -187, "900 K": -188}, "gap_of_these_bands_eV": 1.2}, "ground_state": {"method": "r²SCAN+rVV10", "program": "dft", "energy_above_hull_meV_per_atom": 247, "magnetic_order": "none"}, "notes_on_the_results": {"notes": ["The electrons are so heavy that they may hop rather than move in bands, which the calculation assumes.", "The bands are r²SCAN's, corrected by a fit to HSE06's own levels at 46 k-points. Near the edges the fit misses a point that is left out of it by about 13 meV, on average.", "The bands have a gap of 1.20 eV, against a gap of 0.32 eV in r²SCAN with spin–orbit coupling.", "Within 0.3 eV of their bottom, the conduction bands have minima at Γ (one valley).", "The sums count the calculated bands' states within 1.2 eV of the band edges, with BoltzTraP2's limit on the Fermi function's argument (fd._FD_XMAX) set to 60. For the second set, our script finds the mean squared velocity at each energy in bins of 0.005 meV, on up to eight randomly shifted k-meshes.", "BoltzTraP2 interpolated the bands from 586 k-points that symmetry leaves distinct, and misses further points near the edges by about 1 meV. The crystal's lattice planes lie up to 10.8 Å apart, so each k-point near a band edge was put on a line of 16 across the zone, at right angles to those planes. As a check, the sums were repeated with lines of half as many, and with a Fourier series that is smoother from one line to the next, each time with other random shifts. That changes the given tables of Seebeck coefficients and conductivities by 4% or less, with a coefficient's size taken as at least 86 μV/K and at most 500.", "The undoped crystal's own electrons and holes change the coefficient by 10 μV/K or more up to 10¹⁸ per cm³ at 900 K, and the second set's often at heavier doping and lower temperature too. Those values hang on the gap, and on giving electrons and holes the same relaxation time.", "The undoped values hang on the gap, and the coefficient above all on the assumption that electrons and holes have the same relaxation time. At 600 K they hold only for a perfect crystal, since a real one's defects can outnumber so few carriers. At 300 K so few carriers cross the gap that they aren't given.", "The values without an axis are for grains of all orientations side by side. In so low a symmetry the axes are the conductivity's principal ones, which are found anew at each doping and temperature. It can conduct under 5% as well along the third as it does at best, so the coefficient there is of little use, and a few carriers of the other sign can set it."]}, "run_times": {"this_property": ["r²SCAN single point, 2 runs (46 atoms): 7 s (24 k-points) and 12 s (72 k-points) on 16 vCPUs (AMD EPYC).", "r²SCAN single point with band energies, 3 runs (46 atoms, 50 k-points): from 11 s (bands at 34 k-points) to 25 s (bands at 101 k-points) on 16 vCPUs (AMD EPYC), summing to 52 s.", "r²SCAN+SOC single point with band energies, 5 runs (46 atoms, 50 k-points): from 21 s (bands at 16 k-points) to 1.7 min (bands at 58 k-points) on 16 vCPUs, summing to 4.5 min.", "Gaussian-process model of a hybrid's correction to the bands, 4 runs: 1 to 2 s each on 4 vCPUs (AMD EPYC), summing to 5 s.", "HSE06+SOC single point with band energies, 4 runs (46 atoms, 9 k-points, light settings): from 61 s (bands at 12 k-points) to 3.1 min (bands at 9 k-points) on 32 vCPUs, summing to 7.8 min.", "r²SCAN+SOC single point with band energies, 6 runs (46 atoms, 50 k-points): from 59 s (bands at 88 k-points) to 3.8 min (bands at 89 k-points) on 16 vCPUs (Intel Xeon), summing to 12 min.", "BoltzTraP2, band interpolation and Boltzmann transport, 3 runs (46 atoms, 10 bands): from 10 s (298 irreducible k-points) to 14 s (586 irreducible k-points) on 4 vCPUs (AMD EPYC), summing to 37 s.", "BoltzTraP2, band interpolation and search for valleys (46 atoms, 10 bands, 59 irreducible k-points): 3 s on 4 vCPUs (AMD EPYC).", "Together these used 9.0 vCPU-hours."]}}